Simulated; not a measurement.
{"reaction": "[Cu(H₂O)₆]²⁺ + CH₅N ⇌ [Cu(CH₅N)(H₂O)₅]²⁺ + H₂O", "what": "Binding of CH₅N, to give Cu(II) with 1 × methylamine, at a net charge of +2", "ligand": {"name": "methylamine", "as_a_neutral_molecule": "CH₅N", "SMILES_without_its_movable_protons,_and_with_its_donors_numbered": "C[NH2:1]"}, "about": "An equilibrium in water at 25 °C and infinite dilution, of the sort that decides what wet etches, cleans and polishes dissolve and keep in solution. A complex here has one central atom, and is given in its lowest form found, with whatever number of bound waters that has. Ions and ligands are crossed to fill series, so many of these species would really precipitate, polymerise or react further, or form too slowly to be seen, and none of that is considered.", "series": ["Binding of CH₅N, to give M(II) with 1 × methylamine, at a net charge of +2", "Binding of L, with a charge of 0, to give Cu(II) with 1 × L, at a net charge of +2", "Binding of CH₅N, to give Cu(II) with n × methylamine, at a net charge of +2"], "method": {"solvent": "There are two models of the water, both inside a continuum. The fuller one gives each solute 12 explicit outer waters, beyond any that are bound to its centre. The other has no outer waters. The continuum has no hydrogen bonds, and hydrates small or highly charged ions too weakly, so without outer waters a reaction that neutralises charge is often too favourable by many powers of ten.", "structures": "The learned potential OrbMol-v2, with a cheap continuum and corrections from DFT, searched the number of bound waters, the donors, the protons' places, the shape and the conformation. The lowest forms were then relaxed in B3LYP-D4 by PySCF, in C-PCM water with SMD's radii, with def2-SVP on H to F, def2-TZVP on heavier atoms (less the main groups' f functions), and diffuse functions on N, chalcogens and halogens. They were ranked by their free energy in ωB97M-V, the main method, less 8 kJ/mol for each bound water, which is our estimate of its gain from outer waters. The lowest was given outer waters, as were any close second and any likely form with one or two more bound waters, which may last only among outer ones. The lowest of those was then taken, by that method and the potential's vibrations, or by DFT's own where those were in doubt. It's used in every method. The model with no outer waters uses the form from which that cluster was begun, which needn't be its own lowest. Except under its clusters, a species is described below as it is with no outer waters.", "outer_waters": "The learned potential searched about 250 arrangements of the outer waters on that form, and B3LYP-D4 relaxed the whole of the likeliest cluster in which the solute keeps its protons and ligands. Its vibrations are from one-sided differences of DFT's forces, less the potential's estimate of their anharmonic error. A solute X has the chemical potential of X(H₂O)₁₂, less that of (H₂O)₁₂ at a twelfth of the liquid's concentration. One minimum so stands for the liquid's many arrangements. Bound waters may come off as it relaxes, which leaves more than 12 outer ones, and those further ones are subtracted at water's own chemical potential. The solute's conformation isn't searched again among the waters, so it may keep an inner hydrogen bond that they would really open. A free ligand, or an ion with only water's ligands, usually has the mean of two or three independent searches. Any CCSD(T) value with outer waters is ωB97M-V's, plus what CCSD(T) changes in the reaction without them, in which each proton is for this counted as H₃O⁺ less H₂O. There is none if a species has another form among the waters.", "free_energies": "All methods share the terms for nuclear motion: a rigid rotor with B3LYP-D4's unscaled harmonic vibrations, from differences of its forces, with Grimme's free-rotor entropy for modes under about 100 cm⁻¹. Small imaginary wavenumbers, which waters' nearly free turns often give, count as real. The terms include the spin's multiplicity and the symmetry number, which for a complex and its clusters is that of its donors on the nearest ideal polyhedron, halved if it's chiral and its ligand isn't. A linear complex has the whole molecule's, if that is larger. Other forms, conformers and orbital degeneracy aren't counted. Solutes are at 1 mol/L, and water is the pure liquid.", "energies": "Final energies are single points by PySCF, in the def2-TZVPD basis with density fitting, in SMD's continuum of water at 25 °C, with SMD18's radii for Br and I and at least 2 Å for each metal. Elements past Kr have def2's scalar-relativistic core potentials, and there is no other relativity, no spin–orbit coupling and no counterpoise correction. The second continuum is C-PCM, with 1.2 times the van der Waals radii (1.32 Å for H, and at least 2.4 Å for metals) and no surface tensions. The values in a vacuum are on the same structures. There most ions with two or more negative charges don't bind their last electrons, which only the basis holds in. Open shells are unrestricted. Several fillings of the centre's open shell were tried where its levels lie close.", "water": "With outer waters, a water molecule's chemical potential is the step from (H₂O)₁₂ to (H₂O)₁₃, by the means of about 16 searches of each. Without them, it's that of one molecule in the continuum, at 55.34 mol/L.", "properties": "Charges, spins and Wiberg's bond orders are of ωB97M-V's orbitals in SMD, in intrinsic atomic orbitals that are built on the free atoms' Hartree–Fock orbitals. The frontier levels are that calculation's too, where the lowest empty one is often a diffuse state, and the dipole is about the centre of mass.", "tests": "Of 464 species that were searched again with twice the starts, 13 came out over 14 kJ/mol lower with outer waters, which is 2.5 powers of ten in a constant, and 13 as much higher. The largest fall was 25 kJ/mol. Of 925 searches of outer waters on ions that had several, 1 ended over 25 kJ/mol above their middle one, or the lower of two. Such a stray is left out, but wouldn't be noticed in a complex with a ligand, which nearly always has only one. In 189 reactions with no outer waters, ωB97M-V/def2-QZVPPD was 2.9 kJ/mol from the main method on average (4.2% of their free energies' mean size). In 189 reactions with no outer waters, ωB97M-V by Psi4 was 0.9 kJ/mol from the main method on average (1.3% of their free energies' mean size).", "runs": "The runs below include those on rival forms, whose warnings needn't apply to the forms that are used."}, "results": [{"model": "with 12 outer waters", "equation": "[Cu(H₂O)₆]²⁺ + CH₅N ⇌ [Cu(CH₅N)(H₂O)₅]²⁺ + H₂O", "known_error": "Against 553 binding constants that were measured, or follow from measured constants, ωB97M-V's values with 12 outer waters were 2.5 powers of ten off on average (50% of their mean size), with a mean error of +1.8. The other methods' average misses were: PBE0-D3(BJ) 3.3, r²SCAN-D4 2.9, CCSD(T) 2.5 (on 131). Between like-charged cases that differ only in the ion or the ligand, the 2741 changes were off by 67% of their measured mean size, and 92% of the 1754 of a power of ten or more had the right sign. Within one oxidation state, the 2708 changes were off by 67% of their measured mean size, and 92% of the 1736 of a power of ten or more had the right sign. The check of ωB97M-V, whose marks were 2 powers of ten, 50% and 85%, was missed. For the 270 with a ligand that we class, like this one, as binding by one donor, the mean error was +0.3, with a standard deviation of 1.9. For the 78 with this case's charges, the mean error was +2.4, with a standard deviation of 1.8. For the 59 with this ion, the mean error was +2.8, with a standard deviation of 2.0. For the 2 with this ligand, the mean error was +2.9.", "scatter": "Independent searches of one solute's outer waters scatter by about 6 kJ/mol, which here is a standard deviation of about 1.3 in the value.", "log₁₀ K of binding": {"ωB97M-V": 7.0, "PBE0-D3(BJ)": 7.9, "r²SCAN-D4": 7.9}, "agreement": "The 3 methods agree in sign, and span 0.9, or 13% of ωB97M-V's value. They share the structures and the model of the water, whose errors aren't in that spread."}, {"model": "with no outer waters", "equation": "[Cu(H₂O)₆]²⁺ + CH₅N ⇌ [Cu(CH₅N)(H₂O)₅]²⁺ + H₂O", "known_error": "Against 553 binding constants that were measured, or follow from measured constants, ωB97M-V's values with no outer waters were 9.3 powers of ten off on average (185% of their mean size), with a mean error of +9.3. The other methods' average misses were: PBE0-D3(BJ) 10.0, r²SCAN-D4 10.1, LC-ωPBE-D3(BJ) 10.4, CCSD(T) 9.1 (on 188). Between like-charged cases that differ only in the ion or the ligand, the 2741 changes were off by 121% of their measured mean size, and 93% of the 1754 of a power of ten or more had the right sign. Within one oxidation state, the 2708 changes were off by 120% of their measured mean size, and 93% of the 1736 of a power of ten or more had the right sign. The check of ωB97M-V, whose marks were 2 powers of ten, 50% and 85%, was missed. For the 270 with a ligand that we class, like this one, as binding by one donor, the mean error was +6.9, with a standard deviation of 5.1. For the 78 with this case's charges, the mean error was +4.3, with a standard deviation of 3.5. For the 59 with this ion, the mean error was +9.6, with a standard deviation of 5.4. For the 2 with this ligand, the mean error was +3.0.", "log₁₀ K of binding": {"ωB97M-V": 7.3, "PBE0-D3(BJ)": 8.1, "r²SCAN-D4": 8.7, "LC-ωPBE-D3(BJ)": 8.9}, "agreement": "The 4 methods agree in sign, and span 1.6, or 22% of ωB97M-V's value. They share the structures and the model of the water, whose errors aren't in that spread.", "in_another_continuum": {"ωB97M-V in C-PCM": 8.2}}], "free_energy's_parts_kJ_per_mol": {"ωB97M-V energy in a vacuum": -79.9, "ωB97M-V SMD solvation": 20.6, "B3LYP-D4 nuclear motion, with spin and symmetry": 17.5, "total with no outer waters": -41.8, "ωB97M-V change to the model with outer waters": 1.9, "total with 12 outer waters": -40.0}, "species": [{"species": "[Cu(H₂O)₆]²⁺", "spin": "doublet", "spins_tried": ["doublet"], "ωB97M-V_⟨S²⟩": 0.751, "coordination_number": 6, "shape": "octahedral", "bonds_to_the_centre": [{"donor": "H₂O", "B3LYP-D4_lengths_Å": [2.022, 2.025, 2.027, 2.028, 2.302, 2.309], "ωB97M-V_bond_orders": [0.18, 0.18, 0.18, 0.18, 0.07, 0.07]}], "ωB97M-V_charges_e": {"Cu": 1.49, "H₂O, on average": 0.09}, "ωB97M-V_spin_on_the_centre": 0.81, "most_positive_proton": {"on": "O", "ωB97M-V_charge_e": 0.442, "B3LYP-D4_bond_length_Å": 0.973}, "ωB97M-V_levels_eV": {"highest filled": -11.1, "lowest empty": -1.126}, "ωB97M-V_dipole_D": 3.8, "ωB97M-V_SMD_solvation_energy_kJ_per_mol": -919.8, "B3LYP-D4_zero_point_energy_kJ_per_mol": 385.2, "B3LYP-D4_symmetric_stretch_of_the_bonds_to_the_centre_cm⁻¹": 373, "symmetry_number": 24, "searched": {"relaxations by the learned potential": 264, "constitutions ranked by DFT": 8, "forms that DFT began to relax": 6}, "other_forms": [{"form": "[Cu(H₂O)₅]²⁺", "spin": "doublet", "shape": "square pyramidal", "donors": {"H₂O": 5}, "free_energy_above_it_with_no_outer_waters_kJ_per_mol": {"ωB97M-V": 5.5, "PBE0-D3(BJ)": 2.9, "r²SCAN-D4": 5.8, "LC-ωPBE-D3(BJ)": -0.2}}, {"form": "[Cu(H₂O)₄]²⁺", "spin": "doublet", "shape": "square planar", "donors": {"H₂O": 4}, "free_energy_above_it_with_no_outer_waters_kJ_per_mol": {"ωB97M-V": 33.1, "PBE0-D3(BJ)": 29.0, "r²SCAN-D4": 35.6, "LC-ωPBE-D3(BJ)": 23.6}}], "its_clusters_with_outer_waters": [{"hydrogen_bonds_given_to_the_outer_waters": 12, "hydrogen_bonds_taken_from_them": 5, "ωB97M-V_charge_on_them_e": 0.58, "B3LYP-D4_bonds_to_the_centre_Å": {"H₂O": [2.018, 2.023, 2.03, 2.035, 2.403, 2.435]}, "ωB97M-V_chemical_potential_less_that_with_no_outer_waters_kJ_per_mol": -25.5}, {"hydrogen_bonds_given_to_the_outer_waters": 12, "hydrogen_bonds_taken_from_them": 4, "ωB97M-V_charge_on_them_e": 0.6, "B3LYP-D4_bonds_to_the_centre_Å": {"H₂O": [1.963, 1.994, 2.066, 2.082, 2.33, 2.508]}, "ωB97M-V_chemical_potential_less_that_with_no_outer_waters_kJ_per_mol": -27.8}, {"hydrogen_bonds_given_to_the_outer_waters": 12, "hydrogen_bonds_taken_from_them": 4, "ωB97M-V_charge_on_them_e": 0.62, "B3LYP-D4_bonds_to_the_centre_Å": {"H₂O": [2.004, 2.019, 2.022, 2.033, 2.425, 2.428]}, "ωB97M-V_chemical_potential_less_that_with_no_outer_waters_kJ_per_mol": -25.9}]}, {"species": "CH₅N", "spin": "singlet", "most_positive_proton": {"on": "N", "ωB97M-V_charge_e": 0.294, "B3LYP-D4_bond_length_Å": 1.022}, "ωB97M-V_most_negative_donor's_charge_e": -0.73, "ωB97M-V_levels_eV": {"highest filled": -9.312, "lowest empty": 1.459}, "ωB97M-V_dipole_D": 1.86, "ωB97M-V_SMD_solvation_energy_kJ_per_mol": -15.6, "B3LYP-D4_zero_point_energy_kJ_per_mol": 166.5, "symmetry_number": 1, "searched": {"relaxations by the learned potential": 88, "constitutions ranked by DFT": 1, "forms that DFT began to relax": 2}, "its_clusters_with_outer_waters": [{"hydrogen_bonds_given_to_the_outer_waters": 1, "hydrogen_bonds_taken_from_them": 1, "ωB97M-V_charge_on_them_e": -0.14, "ωB97M-V_chemical_potential_less_that_with_no_outer_waters_kJ_per_mol": 17.2}, {"hydrogen_bonds_given_to_the_outer_waters": 1, "hydrogen_bonds_taken_from_them": 1, "ωB97M-V_charge_on_them_e": -0.12, "ωB97M-V_chemical_potential_less_that_with_no_outer_waters_kJ_per_mol": 16.0}, {"hydrogen_bonds_given_to_the_outer_waters": 0, "hydrogen_bonds_taken_from_them": 1, "ωB97M-V_charge_on_them_e": -0.13, "ωB97M-V_chemical_potential_less_that_with_no_outer_waters_kJ_per_mol": 8.6}]}, {"species": "[Cu(CH₅N)(H₂O)₅]²⁺", "spin": "doublet", "spins_tried": ["doublet"], "ωB97M-V_⟨S²⟩": 0.752, "coordination_number": 6, "shape": "octahedral", "opposite_each_other": ["H₂O and H₂O", "H₂O and H₂O", "H₂O and amine N of CH₅N"], "bonds_to_the_centre": [{"donor": "amine N of CH₅N", "B3LYP-D4_lengths_Å": [1.985], "ωB97M-V_bond_orders": [0.31]}, {"donor": "H₂O", "B3LYP-D4_lengths_Å": [2.03, 2.108, 2.115, 2.305, 2.311], "ωB97M-V_bond_orders": [0.17, 0.14, 0.14, 0.08, 0.07]}], "ωB97M-V_charges_e": {"Cu": 1.43, "CH₅N": 0.2, "H₂O, on average": 0.07}, "ωB97M-V_spin_on_the_centre": 0.76, "most_positive_proton": {"on": "O", "ωB97M-V_charge_e": 0.439, "B3LYP-D4_bond_length_Å": 0.972}, "ωB97M-V_levels_eV": {"highest filled": -10.697, "lowest empty": -0.846}, "ωB97M-V_dipole_D": 4.36, "ωB97M-V_SMD_solvation_energy_kJ_per_mol": -884.0, "B3LYP-D4_zero_point_energy_kJ_per_mol": 497.7, "symmetry_number": 4, "searched": {"relaxations by the learned potential": 132, "constitutions ranked by DFT": 4, "forms that DFT began to relax": 6}, "other_forms": [{"form": "[Cu(CH₅N)(H₂O)₄]²⁺", "spin": "doublet", "shape": "square pyramidal", "donors": {"amine N of CH₅N": 1, "H₂O": 4}, "free_energy_above_it_with_no_outer_waters_kJ_per_mol": {"ωB97M-V": 4.6, "PBE0-D3(BJ)": 1.6, "r²SCAN-D4": 5.0, "LC-ωPBE-D3(BJ)": -1.5}}], "B3LYP-D4_harmonic_wavenumbers_cm⁻¹": "24i 51 67 72 82 89 93 102 114 123 142 148 154 165 171 190 215 227 255 290 325 331 338 357 424 447 465 483 492 503 583 598 646 666 1014 1040 1057 1241 1328 1433 1452 1469 1574 1578 1582 1583 1584 1598 3051 3141 3169 3466 3532 3740 3743 3744 3761 3762 3815 3817 3818 3838 3838", "B3LYP-D4_atoms_Å": "Cu 0.000 0.000 0.000; C 1.985 2.214 0.022; N 1.304 1.217 0.872; H 2.587 1.698 -0.737; H 2.643 2.855 0.627; H 1.236 2.839 -0.480; H 0.787 1.693 1.617; H 1.997 0.629 1.344; O -1.398 -1.278 -0.731; O 1.366 -1.612 -0.102; O -1.506 1.475 -0.033; O -0.706 -0.668 2.097; O 0.481 0.542 -2.188; H -1.024 -1.986 -1.282; H -2.072 -0.842 -1.280; H 1.682 -1.893 0.773; H 2.170 -1.399 -0.605; H -1.241 2.270 -0.525; H -1.743 1.791 0.854; H -0.006 -0.776 2.760; H -1.151 -1.530 2.066; H 1.423 0.570 -2.419; H 0.102 -0.121 -2.787", "its_clusters_with_outer_waters": [{"hydrogen_bonds_given_to_the_outer_waters": 10, "hydrogen_bonds_taken_from_them": 4, "ωB97M-V_charge_on_them_e": 0.48, "B3LYP-D4_bonds_to_the_centre_Å": {"amine N of CH₅N": [2.009], "H₂O": [2.031, 2.038, 2.049, 2.474, 2.503]}, "ωB97M-V_chemical_potential_less_that_with_no_outer_waters_kJ_per_mol": -19.6}], "the_first_cluster's_B3LYP-D4_atoms_Å": "Cu 0.000 0.000 0.000; C 2.279 1.892 -0.391; N 1.282 1.429 0.592; H 2.851 1.032 -0.765; H 2.975 2.613 0.064; H 1.767 2.370 -1.233; H 0.722 2.219 0.920; H 1.763 1.060 1.416; O -1.361 -1.425 -0.564; O 1.407 -1.451 0.255; O -1.504 1.345 -0.237; O -0.561 -0.214 2.400; O 0.464 0.065 -2.459; H -0.968 -2.288 -0.852; H -1.839 -1.084 -1.364; H 2.200 -1.163 0.791; H 1.731 -1.787 -0.619; H -1.310 2.060 -0.897; H -1.663 1.798 0.632; H 0.189 -0.477 2.983; H -1.196 -0.961 2.421; H 0.981 -0.762 -2.559; H -0.440 -0.154 -2.777; O 0.250 -3.675 1.489; H 0.694 -2.871 1.131; H -0.653 -3.360 1.713; O 1.592 -0.998 3.948; H 1.708 -0.620 4.832; H 1.536 -1.983 4.070; O -0.302 -3.865 -1.235; H -0.893 -4.556 -1.573; H -0.111 -4.096 -0.297; O -1.125 3.229 -2.141; H -1.078 4.166 -1.899; H -0.353 3.050 -2.740; O 0.874 2.405 -3.770; H 0.868 1.511 -3.343; H 1.749 2.774 -3.576; O 1.445 -3.697 3.964; H 0.994 -3.786 3.086; H 0.832 -4.086 4.606; O -3.328 1.996 -3.243; H -4.099 2.158 -2.679; H -2.604 2.542 -2.854; O -2.234 -0.456 -2.920; H -2.578 -1.054 -3.599; H -2.704 0.412 -3.046; O 1.768 -2.400 -2.240; H 2.542 -2.847 -2.613; H 1.093 -3.095 -2.064; O 3.314 -0.585 1.890; H 2.806 -0.726 2.728; H 4.114 -1.125 1.974; O -1.669 2.249 2.300; H -2.544 2.276 2.714; H -1.295 1.360 2.528; O -2.207 -2.377 1.871; H -3.115 -2.639 2.085; H -2.216 -2.049 0.945"}], "run_times": ["a search by a learned potential (OrbMol-v2, with a cheap continuum), with single points by B3LYP-D4 in C-PCM water in PySCF, 3 runs (3 to 19 atoms): 18 to 197 s each on 8 vCPUs (AMD EPYC).", "relaxation of the likeliest forms by B3LYP-D4 in C-PCM water, in PySCF, 3 runs (19 to 23 atoms): 308 to 743 s each on 8 vCPUs (AMD EPYC, Intel Xeon).", "a search by a learned potential (OrbMol-v2, with a cheap continuum), with single points and forces by B3LYP-D4 in C-PCM water in PySCF, 2 runs (19 to 23 atoms): 230 to 256 s each on 8 vCPUs (AMD EPYC).", "relaxation of the likeliest forms by B3LYP-D4 in C-PCM water, in PySCF, 2 runs (3 to 7 atoms): 17 to 32 s each on 4 vCPUs (AMD EPYC).", "vibrations by B3LYP-D4 in C-PCM water, in PySCF, 2 runs (3 to 7 atoms): 5 to 25 s each on 4 vCPUs (AMD EPYC).", "def2-TZVPD single points in PySCF, in four functionals in SMD water, and in ωB97M-V also in C-PCM and a vacuum, 11 runs (3 to 23 atoms): 11 to 731 s each on 4 vCPUs (AMD EPYC, Intel Xeon).", "vibrations by B3LYP-D4 in C-PCM water, in PySCF, 6 runs (13 to 23 atoms): 98 to 702 s each on 16 vCPUs (AMD EPYC, Intel Xeon).", "a search of outer waters by a learned potential (OrbMol-v2, with a cheap continuum), 7 runs (43 to 59 atoms): 645 to 1,486 s each on 32 vCPUs (AMD EPYC).", "relaxation with outer waters by B3LYP-D4 in C-PCM water, in PySCF, 7 runs (43 to 59 atoms): 284 to 1,669 s each on 16 vCPUs (AMD EPYC).", "vibrations with outer waters by B3LYP-D4 in C-PCM water, in PySCF, 16 runs (43 to 59 atoms): 957 to 2,753 s each on 32 vCPUs (AMD EPYC, Intel Xeon).", "def2-TZVPD single points in PySCF, in three functionals in SMD water, 3 runs (55 atoms): 1,244 to 1,498 s each on 16 vCPUs (AMD EPYC).", "def2-TZVPD single points in PySCF, in three functionals in SMD water, 3 runs (43 atoms): 706 to 747 s each on 8 vCPUs (AMD EPYC).", "def2-TZVPD single points in PySCF, in three functionals in SMD water (59 atoms): 1,199 s on 32 vCPUs (AMD EPYC)."]}